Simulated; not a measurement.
{"formula": "K4CrO4", "space_group": "P-1", "property": "band gap", "method": {"name": "HSE06, without phonons or spin–orbit coupling", "program": "dft", "known_error": "In our tests on 44 magnetic insulators of 3d metals, HSE06 missed the measured gap, mostly an edge of absorption, by 0.7 eV on average, and was usually too wide."}, "notes": ["The least direct gap is taken within one spin.", "Excitations within a partly filled d shell can absorb light far below this gap.", "Coordinates of k are in the reciprocal axes of the conventional cell.", "The remaining notes are on the crystal's structure and ground state.", "r²SCAN+U can choose the wrong magnetic order, or give one to a crystal that really has none."], "caution": "The crystal's structure or ground state is in some doubt; see the notes after the results.", "values": {"band_gap_eV": 3.02, "gap_type": "indirect", "valence_top_at": "zone-boundary point k = (0.5, 0.5, 0.5)", "conduction_bottom_at": "Γ", "least_direct_gap_eV": 3.13, "least_direct_gap_at": "Γ", "sizes_of_the_largest_moments_within_atomic_spheres_μB": {"Cr": 1.54}}, "structure": {"cell": {"a": 6.324, "b": 6.435, "c": 9.236, "alpha": 72.75, "beta": 80.39, "gamma": 67}, "sites": [["K", "2i", 0.2189, 0.4629, 0.1249], ["K", "2i", 0.2449, 0.9247, 0.3472], ["K", "2i", 0.2512, 0.2719, 0.5397], ["K", "2i", 0.2789, 0.0038, 0.9418], ["Cr", "2i", 0.2649, 0.6562, 0.747], ["O", "2i", 0.0459, 0.7898, 0.8772], ["O", "2i", 0.1061, 0.6736, 0.5989], ["O", "2i", 0.4341, 0.3628, 0.8378], ["O", "2i", 0.4418, 0.8292, 0.6864]], "relaxed_in": "r²SCAN+U (U = 1 eV on Cr)", "starting_structure": "a calculated one from the Materials Project"}, "ground_state": {"method": "r²SCAN+U", "program": "dft", "energy_above_hull_meV_per_atom": 0, "band_gap_eV": 1.69, "magnetic_order": "ferromagnetic", "kind_of_order_is_decided_in_this_method": false}, "notes_on_the_results": {"notes": ["Both edges belong to the majority spin.", "The remaining notes are on the crystal's structure and ground state.", "The magnetic order is undecided, since the lowest states are too close to rank with confidence."]}, "run_times": {"this_property": ["HSE06 single point with band energies (18 atoms, 24 k-points, bands at 4 k-points, spin-polarised): 47 s on 16 vCPUs (Intel Xeon)."]}}